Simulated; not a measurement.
{"formula": "Sc6Co2Zn", "space_group": "Immm", "property": "relaxed structure and formation energy", "method": {"name": "r²SCAN", "program": "dft", "known_error": "On magnetic metals in our tests, it missed measured formation enthalpies by 0.08 eV per atom and volumes by 2% on average. Its competing phases and elements may have used any of our builds. Put on one zero, their energies agreed within 0.13 meV per atom in nine of ten, but about one magnetic run in fifty ended in another state."}, "notes": ["A learned potential took the relaxation's first steps, and DFT finished it. No distortion of lower symmetry was looked for, except any that an order of spins or orbitals brings, so the crystal may be unstable against one.", "The hull is built from a list of measured and predicted phases of these elements, in the same method. Most of those were relaxed by a learned potential and then loosely by DFT, which in a few left the potential's cell as it was.", "In our tests the cohesive energies of 22 transition metals missed by 0.4 eV per atom on average, and a compound carries its elements' errors in proportion.", "The states at the Fermi level are averaged over about 0.1 eV.", "A label such as Sc1 counts that element's sites, in the structure's order.", "The formation energy is relative to hcp Sc (ferromagnetic in r²SCAN, unlike the real metal; the moments lower that metal by about 40 meV per Sc atom), ferromagnetic fcc Co (lower in r²SCAN than its usual form) and hcp Zn.", "Our list of phases has no other structure of this formula, so none was compared.", "r²SCAN puts the magnetic metals Cr, Fe and Co too low in energy beside many of their compounds, so one that has been made can seem unstable, most of all where that element is among its competing phases. In our tests, the formation energies of CoSb, Co₂P, Zr₂Co, HfCo₂, FeGe, FeSi and Cr₃Si lay about 0.1 to 0.2 eV per atom above measured ones, but those of Pt's alloys with Cr or Fe (CrPt₃, FePt, FePt₃ and Fe₃Pt) lay about as far below."], "caution": "Some of these results are doubtful; see the notes after them.", "structure": {"cell": {"a": 8.613, "b": 8.81, "c": 9.173}, "sites": [["Sc", "8l", 0, 0.3007, 0.2397], ["Sc", "8m", 0.1934, 0, 0.1742], ["Sc", "8n", 0.2799, 0.3171, 0], ["Co", "4g", 0, 0.1583, 0], ["Co", "4i", 0, 0, 0.3799], ["Zn", "2b", 0, 0.5, 0.5], ["Zn", "2d", 0.5, 0, 0.5]], "relaxed_in": "r²SCAN", "before_relaxation": {"source": "a calculated one from the Alexandria database", "space_group": "Immm", "cell": {"a": 8.639, "b": 8.758, "c": 9.243}, "sites": [["Sc", "8l", 0, 0.3006, 0.2402], ["Sc", "8m", 0.1951, 0, 0.1754], ["Sc", "8n", 0.2791, 0.3171, 0], ["Co", "4g", 0, 0.1582, 0], ["Co", "4i", 0, 0, 0.378], ["Zn", "2b", 0, 0.5, 0.5], ["Zn", "2d", 0.5, 0, 0.5]]}}, "values": {"formation_energy_eV_per_atom": -0.197, "energy_above_hull_meV_per_atom": 39, "cohesive_energy_eV_per_atom": 4.1, "band_gap_eV": 0.0, "states_at_fermi_level_per_eV_per_atom": 1.05, "unenhanced_sommerfeld_coefficient_mJ_per_K2_per_mol_of_atoms": 2.49, "density_g_per_cm3": 4.32, "volume_Å3_per_atom": 19.33, "magnetic_order": "antiferromagnetic", "kind_of_order_is_decided_in_this_method": false, "net_moment_μB_per_formula_unit": 0.0, "dimensions_of_bonding": 3, "is_polar": false, "nearest_neighbours_Å": {"Co–Co": 2.2, "Sc–Co": 2.52, "Sc–Zn": 2.81}, "neighbours": {"Sc1": "2 Co at 2.53 and 2.94 Å, 2 Zn at 2.81 and 2.96 Å and 9 Sc at 3.19 to 3.51 Å", "Sc2": "3 Co (1 at 2.52 and 2 at 2.70 Å), 1 Zn at 3.09 Å and 10 Sc at 3.19 to 3.40 Å", "Sc3": "3 Co (2 at 2.72 and 1 at 2.79 Å), 2 Zn at 2.90 and 3.38 Å and 9 Sc at 3.22 to 3.40 Å", "Co1": "8 Sc (2 at 2.53, 4 at 2.70 and 2 at 2.79 Å), 1 Co at 2.79 Å and 1 Zn at 3.01 Å", "Co2": "1 Co at 2.20 Å and 8 Sc (2 at 2.52, 4 at 2.72 and 2 at 2.94 Å)", "Zn1": "12 Sc (4 at 2.96, 4 at 3.09 and 4 at 3.38 Å) [icosahedron]", "Zn2": "8 Sc (4 at 2.81 and 4 at 2.90 Å) and 2 Co at 3.01 Å"}, "lowest_mixture_of_other_formulas": [{"formula": "Sc3Co2Zn", "space_group": "P4/mmm", "share_of_atoms": 0.667, "formation_energy_eV_per_atom": -0.353, "structure_is_from": "OQMD"}, {"formula": "Sc", "share_of_atoms": 0.333}], "energy_above_that_mixture_meV_per_atom": 39}, "notes_on_the_results": {"notes": ["The relaxed crystal is itself among the listed phases, one from Alexandria.", "The magnetic order is undecided, since the lowest states are too close to rank with confidence. DFT often gives a metal weak moments that the real one lacks, so this one's may not be real."]}, "run_times": {"relaxation_and_ground_state": ["The learned potential PET-OMat, first guess at the structure, which DFT may not use (18 atoms): 8 s on 4 vCPUs (AMD EPYC).", "r²SCAN single point, 2 runs (18 atoms): 25 s (108 k-points, light settings) and 43 s (3×3×3 k-mesh, spin-polarised) on 4 vCPUs (AMD EPYC).", "r²SCAN single point, 18 runs (spin-polarised): from 18 s (18 atoms, 96 k-points, light settings) to 1.9 min (36 atoms, 128 k-points) on 16 vCPUs (AMD EPYC), summing to 16 min.", "r²SCAN relaxation (18 atoms, 108 k-points, spin-polarised, 5 steps): 55 s on 16 vCPUs (AMD EPYC).", "r²SCAN single point, 5 runs (spin-polarised, light settings): from 2.0 min to 6.0 min (both of those: 36 atoms, 48 k-points) on 16 vCPUs (AMD EPYC), summing to 18 min.", "r²SCAN single point with band energies (36 atoms, 128 k-points, bands at 92 k-points, spin-polarised): 3.2 min on 16 vCPUs (AMD EPYC).", "Together these used 10 vCPU-hours."]}}